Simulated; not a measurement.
{"formula": "Zr5Ru4Rh", "space_group": "P4/mmm", "property": "orbital make-up of the electronic states", "method": {"name": "r²SCAN, with Löwdin's projections of the states", "program": "our DFT code", "known_error": "In our tests on 61 crystals, our DFT code and VASP agreed within 0.05 eV on a centre and 1 point on a share nine times in ten, but another choice of orbitals often changes a share by 10 to 60% of itself, and typically moves a centre by 0.1 eV, or by 0.3 for an early metal's d and 0.7 for a metal's p."}, "notes": ["Our DFT code projects the states on free atoms' orbitals, made orthogonal by Löwdin's method, and our own script averages over energy, so counts and shares are approximate.", "A shell's centre is the mean energy of the middle 80% of its filled states, over all its element's atoms, and its marks are the means around their 10% and 90% points. Its count includes its share of the bonds, so a formally empty shell has one too.", "Energies are from the Fermi level, and states are counted down to −12 eV, or −17 for Zr 4d. A shell may have gaps between its marks, so its centre is a mean and needn't be a level. Weight in a distant band can pull a mark far out, and the centre too.", "Densities of states are of both spins, and are converged to about 5%, except beside narrow peaks and in dips. Those at the Fermi level are averaged over about 0.1 eV, so beside a steep edge they take in its tail.", "The rest of the states lies in shells that aren't named, such as most elements' outer s, or in no orbital, as between the atoms. Most metals' empty p shells aren't projected on, so their neighbours' counts and shares take in part of that weight."], "structure": {"cell": {"a": 3.269, "c": 16.249}, "sites": [["Zr", "1a", 0, 0, 0], ["Zr", "2g", 0, 0, 0.1999], ["Zr", "2g", 0, 0, 0.3994], ["Ru", "2h", 0.5, 0.5, 0.1002], ["Ru", "2h", 0.5, 0.5, 0.3008], ["Rh", "1d", 0.5, 0.5, 0.5]], "relaxed_in": "r²SCAN", "starting_structure": "a calculated one from the Alexandria database"}, "values": {"filled_shells": {"Zr 4d": {"electrons_per_atom": 2.9, "centre_eV": -3.09, "lower_mark_eV": -4.6, "upper_mark_eV": -1.0}, "Ru 4d": {"electrons_per_atom": 7.4, "centre_eV": -2.91, "lower_mark_eV": -4.3, "upper_mark_eV": -1.6}, "Rh 4d": {"electrons_per_atom": 8.3, "centre_eV": -3.4, "lower_mark_eV": -4.7, "upper_mark_eV": -1.8}}, "states_at_the_fermi_level_per_eV_per_atom": 0.37, "mean_states_per_eV_per_atom_in_ranges_from_the_fermi_level": {"−1.5 to 0 eV": 0.37, "−0.3 to 0 eV": 0.34, "0 to 0.3 eV": 0.53, "0 to 1.5 eV": 1.12}, "shares_at_the_fermi_level_percent": {"Zr 4d": 45, "Ru 4d": 30, "Rh 4d": 13, "the rest": 12}, "states_at_the_fermi_level_per_eV_per_atom_of_its_element": {"Zr 4d": 0.33, "Ru 4d": 0.27, "Rh 4d": 0.49}}, "ground_state": {"method": "r²SCAN", "program": "our DFT code", "energy_above_hull_meV_per_atom": 16, "magnetic_order": "none"}, "notes_on_the_results": {"notes": ["Within 1.5 eV of the Fermi level the density of states, per eV and atom and averaged over about 0.1 eV, is highest (1.47) at +1.25 eV. Within 1.5 eV of the Fermi level it is lowest (0.26) at −0.45 eV."]}, "run_times": {"this_property": ["Our DFT code, r²SCAN single point with density of states (10 atoms, 363 k-points, 1,600-point k-mesh for the density of states): 20 s on 16 vCPUs (AMD EPYC)."]}}